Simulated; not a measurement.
{"formula": "VFe2Zn", "space_group": "Fm-3m", "property": "optical response and colour of a metal", "method": {"name": "r²SCAN", "program": "dft", "known_error": "In our tests on 21 metals, its reflectance near 633 nm missed the measured one by 4 percentage points in the median, but by 19 to 28 in copper, TiN and AuAl₂, and in an earlier test by 38 in VN."}, "notes": ["The spectrum is that of independent particles, without local fields or spin–orbit coupling. The free electrons' damping isn't calculated, but taken as 0.1 eV. The transitions between bands are smeared by 0.1 eV, and their lifetimes, which would smooth peaks and dips, are left out.", "A reflectance is a flat surface's at normal incidence, and the colour is that of its mirror reflection in daylight. They and ε are means over polarisations. The film is free-standing and has that mean ε, and the sunlight is AM1.5G. The sphere is far smaller than the wavelength, and a value for a range is a mean over photon energy. The dip is the lowest clear local minimum from 390 to 750 nm, and its place is only rough.", "These are the figures of the magnetic order that is given, and can change much with that order. The plasma energy and colour can be far off if the moments are false.", "The lowest plasmon is taken as the first energy at which ε₁ rises through zero with an ε₂ under 2, or under 5 if that zero is sharp. The strongest peak of energy loss can lie far higher. Over 8 eV ε₁ often grazes zero, so the plasmon can be many eV wide, and another zero could have counted. Its energy hasn't been tested against measurement.", "The remaining notes are on the crystal's structure and ground state.", "r²SCAN puts the magnetic metals Cr, Fe and Co too low in energy beside many of their compounds, so one that has been made can seem unstable, most of all where that element is among its competing phases.", "r²SCAN can give a metal moments that are too large, or that the real one lacks, and can choose the wrong order."], "values": {"unscreened_plasma_energy_of_free_electrons_eV": 4.02, "lowest_plasmon_eV": 15.75, "interband_onset_eV": null, "reflectance_percent": {"450 nm": 54, "550 nm": 58, "633 nm": 52, "650 nm": 51}, "permittivity_at_633_nm": {"ε1": 9.1, "ε2": 23}, "dip_in_reflectance": {"wavelength_nm": 410, "reflectance_percent": 50}, "interband_ε2": {"0.5 eV": 39, "0.75 eV": 34, "1 eV": 33, "1.25 eV": 32, "1.5 eV": 25, "2 eV": 24, "3 eV": 16, "5 eV": 7.6}, "colour_CIELAB": {"L*": 80, "a*": -4, "b*": 2, "C*": 4}, "sunlight_absorbed_by_an_opaque_piece_percent": 43, "daylight_through_a_10_nm_film_percent": 17, "absorption_of_a_small_sphere_in_water_um2_per_um3": {"400 to 700 nm": 12, "700 to 1350 nm": 4.9}, "mean_interband_ε2_from_800_to_2500_nm": 33}, "structure": {"cell": {"a": 5.875}, "sites": [["V", "4a", 0, 0, 0], ["Fe", "8c", 0.25, 0.25, 0.25], ["Zn", "4b", 0.5, 0.5, 0.5]], "relaxed_in": "r²SCAN", "starting_structure": "a calculated one from the Alexandria database"}, "ground_state": {"method": "r²SCAN", "program": "dft", "energy_above_hull_meV_per_atom": 146, "magnetic_order": "ferrimagnetic"}, "notes_on_the_results": {"notes": ["The mean ε₁ first rises through zero at 0.83 eV, but with an ε₂ of 34 that is too damped to count as a plasmon. The lowest zero that is sharp, or has little loss, is the plasmon at 15.75 eV.", "Up to 8 eV, the mean ε₂ of the transitions between bands has local peaks of 28 at 2.2 eV and 6.6 at 6.4 eV. It is already over 1 at 0.3 eV, the lowest energy that is looked at, so no onset is given. A clear window, in which it stays under 1 just above the plasmon, is looked for only where the plasmon lies under 5 eV.", "The absorption of a small sphere of it in water has no strong, clear peak between 0.5 and 5 eV, but rises to 69 μm² per μm³ by 5 eV. The sphere's plasmon needs ε₁ near −3.5 and a small ε₂."]}, "run_times": {"this_property": ["r²SCAN single point with independent-particle optics (4 atoms, 16×16×16 k-mesh, 63 bands, k·p interpolation between the k-points, spin-polarised): 1.8 min on 4 vCPUs (Intel Xeon)."]}}